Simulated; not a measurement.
{"title": "the first reaction of Br₂ near the Ge–Ge chain bond of (*Ge)(*GeH)₂GeH, on Ge(110), with one H on each top Ge atom", "sort": "an etchant's first reaction at a bond", "process": "chemical etching, by neutral molecules or atoms in a vacuum, with no ions, light or solvent", "equation": "the surface + Br₂(g) → Br (on a further Ge50) + Br (on the site's own Ge49 and its neighbour H73), with the surface's Ge49–H73 parted", "notation": "A star marks an atom that is bound to the rest of the solid, a dot a dangling bond, and (g) one molecule or atom in the gas.", "surface": "Ge(110), with one H on each top Ge atom.", "molecules": ["Br₂, bromine"], "method": {"slab": "The slab was cut from the bulk crystal, with 5 atomic layers and an H-capped back. The lowest layer and its H are held. For this record DFT relaxed all but the 24 held atoms of the slab's 84 (Ge₆₀H₂₄), in a periodic cell of 12.00 by 11.31 Å at 90° (1.36 nm²) that is 27.5 Å high. The cell's sides and the held atoms' places were set beforehand, with our DFT code, another plane-wave PAW code.", "dft": "Plane-wave PAW DFT in VASP 6.6.1, with a cutoff of 500 eV, a 2×2 mesh of k-points shifted from Γ by 0.5 and 0.5 of a step, Gaussian smearing of 0.01 eV and a dipole correction. Each gas is one molecule in a box, at the same cutoff. The PAW datasets are VASP's Br_GW, Ge_GW, Ge_d and H_GW, whose projectors are applied in real space on slabs. Of an element's two, the one with the d shell as valence is for its atoms in the bonds that the search named, those that leave, those bound to N, O or F before the step, and a gas's. Structures were converged on r²SCAN+rVV10's own forces, to 0.03 eV/Å unless a doubt says otherwise, by our optimiser, in which a learned potential only chooses the next point. Each energy is then a single point from a fresh start, with its total moment held at a whole number. Where a closed shell on a slab had orbitals that polarise easily, or a narrow gap, a start with opposed moments was tried too, and a triplet if that won, if the gap was narrow or, in r²SCAN+rVV10, if one atom had filled and empty levels close together. A molecule with a small gap was tried at other total moments. Other methods began from r²SCAN+rVV10's moments, and on a slab kept an open shell's total. The lowest state is given, and that search can miss a lower one. The values in HSE06-D3(BJ), rev-vdW-DF2 and RPBE are such single points on r²SCAN+rVV10's structures, and not those methods' own minima or saddles. RPBE has no dispersion term, so can put a state that dispersion binds, as it does a large adsorbed molecule, far too high. Short launches in RPBE start each run, seed its spins, and print the charges of r²SCAN+rVV10's orbitals, which they then hold still. Their energies and forces, of which VASP can warn, aren't used. HSE06's exact exchange is on VASP's coarser grid (PRECFOCK = Fast), which by an estimate puts about 1% of such cases off by 0.02 to 0.05 eV, or over 10% of a small value.", "search": "Paths were searched with the potential PET-MAD (PET-MAD-S 1.6, learned from r²SCAN without spin), with D3(BJ) added. From 5 choices of reacting atoms it relaxed 123 poses with the bonds half made, tried to climb from 19 of them to saddles, and drove the bonds from 10 other starts, and found 12 paths, repeats included. The choices were of these sorts: end on; side on. 5 of the lowest paths were then tried in DFT. Each saddle has a negative curvature in DFT, and was followed down on both sides. A lower path, or another reaction altogether, may exist. Any barrier between the gas and the path's start wasn't searched for in DFT. Beside those counts, a second search from 35 new starts, with another learned potential, offered DFT two further paths. Paths that begin after some other reaction were refused. ", "zero_point_terms": "They are harmonic, from the vibrations of 16 atoms at and around the reacting bonds, with all the others held. DFT's are from central differences of 0.03 Å, which soften the turning of an X–H, so that a free H₂'s or HF's reads up to about 200i cm⁻¹. "}, "known_errors": ["Where 17 saddles from the same search were set against experiments, mostly for small molecules on silicon and metals, r²SCAN+rVV10's energy from the gas was off by 0.38 eV on average (70% of their mean size), and too low in 16. Against seven measured activation energies of eliminations from silanes, halodisilanes and germanes in the gas, r²SCAN+rVV10 with zero-point terms was off by 0.18 eV on average (8%), and missed our mark on the changes between like reactions (0.28 eV off, or about 100% of their mean size). On those molecules ωB97M-V (7%) and CCSD(T) (5%) met our marks. The highest step of one atom's removal didn't predict the measured activation energies of eight whole etches of Si and SiO₂, and missed our mark. Three of those, all by halogens or their atoms, had a stage for which no path to a stable product was found, and the other five were off by 0.8 eV on average (about 80%). These checks, and any counts of repeated searches, are from calculations in our DFT code, another code. The quickest 26 of 28 steps that were searched afresh in both codes had the same sort of outcome, though in one a search found only a part of the path. Their r²SCAN+rVV10 barriers and other energies differed by a mean 0.018 eV (under 2%), and by at most 0.05 eV but for two reaction energies (0.13 and 0.28 eV), whose searches probably found different products. The other 2 weren't compared.", "In a random 44 steps with a whole barrier, a harder search from another seed moved that by a mean 0.04 eV (3%), and lowered no highest saddle by over 0.05 eV, but in two it found only a barrier 0.3 or 0.5 eV (5 or 48%) higher. Of eight with a partial or stray path, it lowered one by 1.05 eV (75% of those barriers' mean). Of 11 with no barrier, it gave a saddle in one. ", "Energies are electronic ones, extrapolated to no smearing, with no zero-point, thermal or entropy terms and no spin–orbit coupling. They hold for this slab and coverage, and the slab's size wasn't varied for this case.", "Only this bond was searched, so the etchant may react more easily at another. "], "reacting_bonds": {"mechanism_searched": "A search for the cleavage of just this bond found no path from the whole etchant and surface. So this one asked only for one Br–Br bond's parting beside it, and the equation tells what followed.", "bonds_to_break": ["Br85–Br86"], "other_pairs_that_may_bond_or_part": ["Ge49–H73", "Ge49–Br85", "Ge50–Br86", "H73–Br85"]}, "outcome": "One saddle was found on the path. At the path's end H73–Br85 is a whole molecule, which only leans on Ge49, 2.9 Å away. The bond Ge46–Ge50 ends stretched, from 2.4 to 3.0 Å. ", "values": [{"quantity": "barrier", "definition": "The energy of the saddle less that of the path's start.", "eV": {"r²SCAN+rVV10": 0.25, "HSE06-D3(BJ)": 0.29, "rev-vdW-DF2": 0.19, "RPBE": 0.34}, "agreement": "The slab's 3 methods with dispersion span 0.10 eV, or 40% of r²SCAN+rVV10's value.", "zero_point_term_to_add_eV": {"r²SCAN+rVV10": -0.01}}, {"quantity": "saddle's energy from the gas", "definition": "The energy of the saddle less that of the reactants apart. It's negative where the saddle lies below the gas's level.", "eV": {"r²SCAN+rVV10": -0.11, "HSE06-D3(BJ)": -0.07, "rev-vdW-DF2": -0.22, "RPBE": 0.46}, "agreement": "The slab's 3 methods with dispersion agree on the sign, and span 0.15 eV, or 136% of r²SCAN+rVV10's value. RPBE, without dispersion, has the opposite sign to r²SCAN+rVV10.", "zero_point_term_to_add_eV": {"r²SCAN+rVV10": -0.03}}, {"quantity": "reverse barrier", "definition": "The energy of the saddle less that of the path's end.", "eV": {"r²SCAN+rVV10": 0.16, "HSE06-D3(BJ)": 0.21, "rev-vdW-DF2": 0.26, "RPBE": 0.37}, "agreement": "The slab's 3 methods with dispersion span 0.10 eV, or 62% of r²SCAN+rVV10's value.", "zero_point_term_to_add_eV": {"r²SCAN+rVV10": -0.03}}, {"quantity": "largest rise", "definition": "Each method's own largest rise from one state to a later one, between the reactants and the products, among the states that it calculated. In r²SCAN+rVV10 it's from the path's start to the saddle.", "eV": {"r²SCAN+rVV10": 0.25, "HSE06-D3(BJ)": 0.29, "rev-vdW-DF2": 0.19, "RPBE": 0.46}, "agreement": "The slab's 3 methods with dispersion span 0.10 eV, or 40% of r²SCAN+rVV10's value.", "zero_point_term_to_add_eV": {"r²SCAN+rVV10": -0.01}}, {"quantity": "adsorption energy", "definition": "The energy of the path's start less that of the reactants apart. It's negative where the gas binds, before it reacts. Only places near the reacting sites were searched.", "eV": {"r²SCAN+rVV10": -0.36, "HSE06-D3(BJ)": -0.35, "rev-vdW-DF2": -0.41, "RPBE": 0.12}, "agreement": "The slab's 3 methods with dispersion agree on the sign, and span 0.06 eV, or 17% of r²SCAN+rVV10's value. RPBE, without dispersion, has the opposite sign to r²SCAN+rVV10.", "zero_point_term_to_add_eV": {"r²SCAN+rVV10": -0.02}}, {"quantity": "reaction energy", "definition": "The energy of the path's end less that of the reactants apart. It's negative where the step releases energy. The product is the minimum in which this path ends, and may not be the lowest.", "eV": {"r²SCAN+rVV10": -0.27, "HSE06-D3(BJ)": -0.28, "rev-vdW-DF2": -0.47, "RPBE": 0.09}, "agreement": "The slab's 3 methods with dispersion agree on the sign, and span 0.20 eV, or 74% of r²SCAN+rVV10's value. RPBE, without dispersion, has the opposite sign to r²SCAN+rVV10.", "zero_point_term_to_add_eV": {"r²SCAN+rVV10": 0.0}}], "rate_constants": {"about": "log₁₀ of rates in s⁻¹ over one saddle at one site, by harmonic transition-state theory. Each takes its method's energies, and r²SCAN+rVV10's quantum vibrations of the atoms that the zero-point terms cover, with those under 50 cm⁻¹ raised to that. The spread is that of the methods with dispersion. It isn't the whole error, since tunnelling, other paths, anharmonic motion and the other atoms' entropy are left out. None is given where a barrier is too low for the theory, or from a molecule that the method binds by under 3kT. They haven't been checked against measurements, and aren't rates of growth or etching.", "tables": [{"of": "From the gas over the saddle. It's for a free site and an ideal gas at 1 Torr, and holds while adsorbed molecules mostly desorb again. None is given where they would mostly fill the site.", "rates": [{"celsius": 25, "log10_per_second": {"r²SCAN+rVV10": 4.2, "HSE06-D3(BJ)": 3.5, "rev-vdW-DF2": null, "RPBE": -5.4}}, {"celsius": 250, "log10_per_second": {"r²SCAN+rVV10": 3.7, "HSE06-D3(BJ)": 3.3, "rev-vdW-DF2": null, "RPBE": -1.8}}, {"celsius": 600, "log10_per_second": {"r²SCAN+rVV10": 3.6, "HSE06-D3(BJ)": 3.3, "rev-vdW-DF2": 4.2, "RPBE": 0.3}, "spread_in_decades": 0.9}]}, {"of": "From the path's start over the saddle. The molecule can desorb instead, so this doesn't rank gases by how readily they react.", "rates": [{"celsius": 25, "log10_per_second": {"r²SCAN+rVV10": 8.8, "HSE06-D3(BJ)": 8.1, "rev-vdW-DF2": 9.8, "RPBE": null}, "spread_in_decades": 1.7}, {"celsius": 250, "log10_per_second": {"r²SCAN+rVV10": 10.6, "HSE06-D3(BJ)": 10.3, "rev-vdW-DF2": 11.2, "RPBE": null}, "spread_in_decades": 0.9}, {"celsius": 600, "log10_per_second": {"r²SCAN+rVV10": 11.6, "HSE06-D3(BJ)": 11.4, "rev-vdW-DF2": 12.0, "RPBE": null}, "spread_in_decades": 0.6}]}, {"of": "Backwards from the path's end over the saddle.", "rates": [{"celsius": 25, "log10_per_second": {"r²SCAN+rVV10": 9.6, "HSE06-D3(BJ)": 8.7, "rev-vdW-DF2": 8.0, "RPBE": 6.1}, "spread_in_decades": 1.6}, {"celsius": 250, "log10_per_second": {"r²SCAN+rVV10": 10.6, "HSE06-D3(BJ)": 10.1, "rev-vdW-DF2": 9.7, "RPBE": 8.6}, "spread_in_decades": 0.9}, {"celsius": 600, "log10_per_second": {"r²SCAN+rVV10": 11.1, "HSE06-D3(BJ)": 10.8, "rev-vdW-DF2": 10.5, "RPBE": 9.9}, "spread_in_decades": 0.6}]}]}, "states": {"about": "All of these are r²SCAN+rVV10's, unless a key names another method. An atom's number is its place in the cell, and a bonded neighbour is any atom within about 1.3 times the sum of the covalent radii, which at a saddle can be a mere contact. Energies count from the surface before the step, with any arriving gas far away. An imaginary wavenumber is from DFT's curvature along a direction that the optimiser's model gave, so its size is roughly a lower limit. Stiff vibrations are the harmonic ones above 1300 cm⁻¹, of the atoms around the reacting bonds alone. A slab's gap and edges are those of the whole thin slab at its k-points, surface states and underside included, so they aren't the material's own. Those points omit Γ, so they can overstate even the slab's gap, and serve only to compare states. Where a molecule has no bound empty level, its LUMO is a state of its box. The dipole is the whole cell's, and is positive where its positive end is on top. Bader's charges are left out where their basins were doubtful, and on a slab with covalent bonds between like atoms, where their signs can mislead. Hirshfeld's are on another scale, and are usually several times smaller. ", "in_order": [{"state": "the surface before the step", "is": "a minimum", "lengths_Å": {"Ge49–H73": 1.54}, "stiff_vibrations_per_cm": [2035, 2039, 2039, 2047, 2059, 2066], "bonded_neighbours_Å": {"Ge49": "H73 1.54, Ge55 2.43, Ge57 2.43, Ge45 2.44", "Ge50": "H74 1.54, Ge58 2.43, Ge56 2.43, Ge46 2.44", "H73": "Ge49 1.54"}, "hirshfeld_charges_e": {"Ge49": 0.06, "Ge50": 0.06, "H73": -0.06}, "gap_eV": {"r²SCAN+rVV10": 2.13, "HSE06-D3(BJ)": 2.47}, "band_edges_from_the_vacuum_eV": {"r²SCAN+rVV10": {"highest_filled": -4.97, "lowest_empty": -2.84}, "HSE06-D3(BJ)": {"highest_filled": -5.13, "lowest_empty": -2.67}}, "dipole_e_Å": -0.01}, {"state": "the arriving gas", "is": "a molecule of Br₂", "lengths_Å": {"Br85–Br86": 2.29}, "bonded_neighbours_Å": {"Br85": "Br86 2.29", "Br86": "Br85 2.29"}, "hirshfeld_charges_e": {"Br85": 0.0, "Br86": 0.0}, "homo_lumo_gap_eV": {"r²SCAN+rVV10": 2.64, "HSE06-D3(BJ)": 3.7}}, {"state": "the path's start", "is": "a minimum", "energy_eV": -0.36, "lengths_Å": {"Br85–Br86": 2.43, "Ge49–H73": 1.62, "Ge49–Br85": 3.41, "Ge50–Br86": 4.21, "H73–Br85": 1.85}, "stiff_vibrations_per_cm": [1659, 2052, 2052, 2064, 2119, 2121], "bonded_neighbours_Å": {"Ge49": "H73 1.62, Ge57 2.42, Ge55 2.42, Ge45 2.45", "Ge50": "H74 1.54, Ge56 2.44, Ge58 2.44, Ge46 2.45", "H73": "Ge49 1.62, Br85 1.85", "Br85": "H73 1.85, Br86 2.43", "Br86": "Br85 2.43"}, "hirshfeld_charges_e": {"Ge49": 0.07, "Ge50": 0.06, "H73": -0.06, "Br85": 0.03, "Br86": -0.12}, "gap_eV": {"r²SCAN+rVV10": 1.1, "HSE06-D3(BJ)": 1.5}, "dipole_e_Å": -0.49}, {"state": "the saddle", "is": "a saddle", "energy_eV": -0.11, "lengths_Å": {"Br85–Br86": 2.83, "Ge49–H73": 2.15, "Ge49–Br85": 2.83, "Ge50–Br86": 3.34, "H73–Br85": 1.52}, "stiff_vibrations_per_cm": [1926, 2053, 2055, 2090, 2133, 2134], "bonded_neighbours_Å": {"Ge49": "Ge57 2.43, Ge55 2.43, Ge45 2.45, Br85 2.83", "Ge50": "H74 1.53, Ge56 2.43, Ge58 2.43, Ge46 2.49", "H73": "Br85 1.52", "Br85": "H73 1.52, Ge49 2.83, Br86 2.83", "Br86": "Br85 2.83"}, "hirshfeld_charges_e": {"Ge49": 0.09, "Ge50": 0.07, "H73": 0.03, "Br85": 0.1, "Br86": -0.34}, "gap_eV": {"r²SCAN+rVV10": 1.4, "HSE06-D3(BJ)": 1.75}, "dipole_e_Å": -0.74}, {"state": "the path's end", "is": "a minimum", "energy_eV": -0.27, "lengths_Å": {"Br85–Br86": 3.42, "Ge49–H73": 2.96, "Ge49–Br85": 2.9, "Ge50–Br86": 2.5, "H73–Br85": 1.43}, "stiff_vibrations_per_cm": [2026, 2029, 2060, 2061, 2081, 2535], "bonded_neighbours_Å": {"Ge49": "Ge57 2.42, Ge55 2.42, Ge45 2.43, Br85 2.90", "Ge50": "H74 1.53, Ge56 2.44, Ge58 2.44, Ge46 2.95, Br86 2.50", "H73": "Br85 1.43", "Br85": "H73 1.43, Ge49 2.90", "Br86": "Ge50 2.50"}, "hirshfeld_charges_e": {"Ge49": 0.09, "Ge50": 0.11, "H73": 0.09, "Br85": 0.11, "Br86": -0.25}, "gap_eV": {"r²SCAN+rVV10": 1.09, "HSE06-D3(BJ)": 1.43}, "dipole_e_Å": -0.23}]}, "structures": {"about": "Positions in Å of the reacting groups and the atoms that hold them, with the vacuum along +z. The minima and saddles are r²SCAN+rVV10's. The slab is periodic in its plane, so two bonded atoms may be printed a cell apart.", "the path's start": "Ge45 6.00 -0.02 13.26; Ge46 6.00 -5.63 13.26; Ge49 6.00 1.56 15.13; Ge50 6.00 -4.22 15.26; Ge55 3.96 2.86 15.21; Ge56 3.97 -2.88 15.23; Ge57 8.04 2.86 15.20; Ge58 8.03 -2.88 15.23; H73 6.01 0.77 16.54; H74 6.00 -5.16 16.48; Br85 5.99 -0.64 17.74; Br86 5.96 -2.61 19.15", "the saddle": "Ge45 6.00 -0.08 13.22; Ge46 6.00 -5.57 13.31; Ge49 6.00 1.56 15.04; Ge50 6.00 -4.17 15.37; Ge55 3.95 2.86 15.20; Ge56 3.96 -2.85 15.28; Ge57 8.05 2.86 15.20; Ge58 8.04 -2.85 15.28; H73 6.00 1.47 17.19; H74 6.00 -5.21 16.49; Br85 6.00 -0.04 17.37; Br86 6.00 -2.69 18.36", "the path's end": "Ge45 6.00 -0.08 13.20; Ge46 6.00 -5.38 13.50; Ge49 6.00 1.60 14.95; Ge50 6.00 -3.81 16.00; Ge55 3.95 2.88 15.15; Ge56 3.91 -2.77 15.31; Ge57 8.05 2.88 15.15; Ge58 8.09 -2.77 15.31; H73 6.00 1.92 17.89; H74 6.00 -5.26 16.49; Br85 6.00 0.51 17.64; Br86 6.00 -2.85 18.30"}, "run_times": ["search for the step's paths with the learned potential PET-MAD and D3(BJ), 2 runs (86 atoms): 527 to 1,468 s each on 16 vCPUs (AMD EPYC).", "starts for a second search with the learned potential PET-MAD and D3(BJ), 2 runs (86 atoms): 197 to 235 s each on 8 vCPUs (AMD EPYC, Intel Xeon).", "searches for saddles and their ends with a learned potential, and not DFT, 2 runs (86 atoms): 67 to 152 s each on one shared H100.", "search for the lowest product with the learned potential PET-MAD and D3(BJ) (86 atoms): 256 s on 16 vCPUs (AMD EPYC).", "r²SCAN+rVV10 relaxation in VASP, with the learned potential PET-MAD choosing the steps, 9 runs (84 to 86 atoms): 259 to 753 s each on 32 vCPUs (AMD EPYC, Intel Xeon).", "r²SCAN+rVV10 single point in VASP, after a rough start in RPBE, 15 runs (84 to 86 atoms): 255 to 6,211 s each on 32 vCPUs (AMD EPYC, Intel Xeon).", "r²SCAN+rVV10 relaxation of a molecule in VASP, with the learned potential PET-MAD choosing the steps (2 atoms): 223 s on 8 vCPUs (AMD EPYC).", "r²SCAN+rVV10 single point of a molecule in VASP, after a rough start in RPBE (2 atoms): 199 s on 8 vCPUs (AMD EPYC).", "rev-vdW-DF2 single point of a molecule in VASP, after a rough start in RPBE (2 atoms): 129 s on 8 vCPUs (Intel Xeon).", "RPBE single point of a molecule in VASP, after a rough start in RPBE (2 atoms): 41 s on 8 vCPUs (AMD EPYC).", "HSE06-D3(BJ) single point of a molecule in VASP, after a rough start in RPBE (2 atoms): 54 s on 8 vCPUs (Intel Xeon).", "rev-vdW-DF2 single point in VASP, after a rough start in RPBE, 11 runs (84 to 86 atoms): 189 to 1,121 s each on 16 vCPUs (AMD EPYC, Intel Xeon).", "RPBE single point in VASP, after a rough start in RPBE, 11 runs (84 to 86 atoms): 174 to 741 s each on 16 vCPUs (AMD EPYC, Intel Xeon).", "HSE06-D3(BJ) single point in VASP, after a rough start in RPBE, 11 runs (84 to 86 atoms): 718 to 10,716 s each on 32 vCPUs (AMD EPYC, Intel Xeon).", "r²SCAN+rVV10 force constants by finite differences in VASP, 10 runs (84 to 86 atoms): 3,852 to 19,455 s each on 32 vCPUs (AMD EPYC, Intel Xeon).", "r²SCAN+rVV10 force constants by finite differences in VASP (2 atoms): 281 s on 8 vCPUs (AMD EPYC).", "single points on a second search's paths with the learned potential PET-MAD and D3(BJ) (86 atoms): 63 s on 4 vCPUs (AMD EPYC).", "r²SCAN+rVV10 search for saddles and their ends in VASP, with the learned potential PET-MAD choosing the steps (86 atoms): 14,770 s on 32 vCPUs (AMD EPYC).", "search for open lines to the bond with the learned potential PET-MAD and D3(BJ) (86 atoms): 305 s on 16 vCPUs (AMD EPYC).", "search for an intact product with the learned potential PET-MAD and D3(BJ) (86 atoms): 349 s on 16 vCPUs (AMD EPYC).", "r²SCAN+rVV10 search for a direct attack in VASP, with the learned potential PET-MAD choosing the steps (86 atoms): 1,448 s on 32 vCPUs (AMD EPYC)."]}